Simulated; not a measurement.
{"formula": "AgGaSe2", "space_group": "P-4m2", "property": "electric field gradients and quadrupole couplings", "method": {"name": "r²SCAN+rVV10", "program": "dft", "known_error": "In our tests on 74 crystals, 83 quadrupole couplings of various elements lay typically 10% from the measured ones, and within 25% four times in five, though small ones can be far off."}, "notes": ["The gradients are for atoms at rest. Vzz is the tensor's principal value of largest size. A coupling is the size of eQVzz/h, for the isotope's tabulated quadrupole moment Q (Stone, IAEA, INDC(NDS)-0833, 2021).", "The remaining notes are on the crystal's structure and ground state.", "r²SCAN+rVV10 puts Cu's and Ag's filled d levels too high, so such a compound's gap is typically 0.6 to 1.1 eV too narrow, and can close."], "values": {"sites": {"Ag": {"Vzz_1e21_V_per_m2": -6.62, "asymmetry": 0.0}, "Ga": {"Vzz_1e21_V_per_m2": 1.06, "asymmetry": 0.0, "Vzz_axis": "along c", "isotope": "69Ga", "quadrupole_coupling_size_MHz": 4.37, "highest_NQR_line_MHz": 2.18}, "Se": {"Vzz_1e21_V_per_m2": -24.4, "asymmetry": 0.53}}}, "structure": {"cell": {"a": 3.929, "c": 6.329}, "sites": [["Ag", "1a", 0, 0, 0], ["Ga", "1c", 0.5, 0.5, 0.5], ["Se", "2g", 0, 0.5, 0.2747]], "relaxed_in": "r²SCAN+rVV10", "starting_structure": "a calculated one from the Materials Project"}, "ground_state": {"method": "r²SCAN+rVV10", "program": "dft", "energy_above_hull_meV_per_atom": 35, "magnetic_order": "none"}, "notes_on_the_results": {"notes": ["By Löwdin's projections, Ga's p orbital along the axis of Vzz holds 0.55 electrons, and the two across it 0.57 each on average. These counts move charge from anions to cations, so they compare only between sites with like neighbours, and to about 0.03 electron. In our tests an imbalance of under 0.2 electron followed the gradient poorly.", "The remaining notes are on the crystal's structure and ground state.", "The crystal lies 35 meV per atom above another structure of this formula, a measured one (COD 1509351) in space group I-42d."]}, "run_times": {"this_property": ["r²SCAN+rVV10 single point with electric field gradients (4 atoms, 384 k-points): 6 s on 4 vCPUs (AMD EPYC).", "r²SCAN+rVV10 single point (4 atoms, 384 k-points): 14 s on 4 vCPUs (AMD EPYC).", "Together these used 80 vCPU-seconds."]}}